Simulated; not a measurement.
{"formula": "SrAg2SnGe", "space_group": "I4mm", "property": "Bader charges", "method": {"name": "r²SCAN, with Bader's analysis of the density", "program": "our DFT code", "known_error": "In our tests on over 100 crystals, our DFT code's and VASP's mean charges of an element differed by 0.01 e in the median, and by about 0.3 e at most, in perchlorates, where our DFT code's match a calculation with all the electrons."}, "notes": ["A Bader charge is not an oxidation state: in a salt it's usually smaller, and in an alloy it also counts how the atoms share the space.", "Our own script averages the atoms' charges, and gives any maximum of the density on a bond between two like atoms of a non-metal or metalloid to those atoms.", "Electrons between the atoms, as in an electride, count as an atom's unless the density has a maximum there.", "The values leave out spin–orbit coupling."], "structure": {"cell": {"a": 4.572, "c": 11.261}, "sites": [["Sr", "2a", 0, 0, 0], ["Ag", "4b", 0, 0.5, 0.2356], ["Sn", "2a", 0, 0, 0.3783], ["Ge", "2a", 0, 0, 0.6136]], "relaxed_in": "r²SCAN", "starting_structure": "a calculated one from the Open Quantum Materials Database"}, "values": {"mean_charges_e": {"Sr": 1.41, "Ag": -0.32, "Sn": -0.27, "Ge": -0.51}, "mean_basin_volumes_Å3": {"Sr": 20.1, "Ag": 22.7, "Sn": 28.4, "Ge": 23.9}}, "ground_state": {"method": "r²SCAN", "program": "our DFT code", "energy_above_hull_meV_per_atom": 10, "magnetic_order": "none"}, "run_times": {"this_property": ["Our DFT code, r²SCAN single point with Bader charges (5 atoms, 864 k-points): 25 s on 4 vCPUs (AMD EPYC)."]}}